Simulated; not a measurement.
{"formula": "K2AcNpTe4", "space_group": "P2/m", "property": "magnetic ground state among collinear orders", "method": {"name": "r²SCAN+rVV10", "program": "dft", "known_error": "On compounds of Ce, Yb and the actinides in our tests, it told rightly whether a magnet has a net moment or is an antiferromagnet in 29 of 41, and gave moments to 30 of 43 that have no magnetic order."}, "notes": ["The moments are spins alone, and a site's is that within a sphere whose radius is about 0.4 of its atom's shortest bond.", "A label such as Te2 counts that element's sites, in the structure's order.", "The values with spin–orbit coupling rest on a further run, with no atom moved and the spins started along c. All the others leave it out. A small change in an actinide's spin doesn't show that the coupling matters little.", "A partly filled 5f shell has several states in r²SCAN, and a calculation can end in one that is up to 0.1 eV per atom above the lowest, with another gap and another ranking of the magnetic orders.", "The moments on neptunium are the spins alone, without the orbital moment, which opposes the spin and is usually as large or larger. The real moments on neptunium, and their order, may be quite different, or they may vanish.", "With moments on an open 5f shell, the gap in r²SCAN+rVV10 was typically one to two thirds of HSE06's in our tests, both without spin–orbit coupling, which may narrow them.", "With spin–orbit coupling a gap in r²SCAN+rVV10 is usually too narrow, so it needn't be nearer the real one than the gap without."], "caution": "Some of these results are doubtful; see the notes after them.", "structure": {"cell": {"a": 8.164, "b": 4.697, "c": 8.538, "beta": 108.43}, "sites": [["K", "1a", 0, 0, 0], ["K", "1e", 0.5, 0.5, 0], ["Ac", "1f", 0, 0.5, 0.5], ["Np", "1g", 0.5, 0, 0.5], ["Te", "2m", 0.2527, 0, 0.7252], ["Te", "2n", 0.2704, 0.5, 0.2809]], "relaxed_in": "r²SCAN+rVV10", "starting_structure": "a calculated one from the Alexandria database"}, "values": {"magnetic_order": "antiferromagnetic", "kind_of_order_is_decided_in_this_method": true, "net_moment_μB_per_formula_unit": 0.0, "site_moments_μB": {"Np": [3.87, -3.87], "Te2": [0.03, -0.03]}, "with_spin_orbit": {"sizes_of_spin_moments_μB": {"Np": 3.74}}, "without_it_on_the_same_k_points": {"sizes_of_spin_moments_μB": {"Np": 3.87}}}, "ground_state": {"method": "r²SCAN+rVV10", "program": "dft", "energy_above_hull_meV_per_atom": 0}, "notes_on_the_results": {"notes": ["By their coarse meshes of k-points, the list's energies can be several meV off.", "Spins are parallel out to 4.70 Å, and opposed in all of the Np–Np pairs at 8.16 Å and in all at 8.54 Å. The spins form alternating (1 0 −1) layers, 6.8 Å apart.", "This is the lowest state found from eight collinear starts. The list's distances and energies, per Np, are from rougher runs with fewer k-points, on the structure relaxed from parallel spins. With the two compared states relaxed and with the full k-points, this state lies 12.5 meV per Np below parallel spins. The list leaves out further states, from −8.4 up."]}}